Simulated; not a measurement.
{"formula": "C40H34N4", "space_group": "P-1", "property": "Bader charges", "method": {"name": "r²SCAN+rVV10, with Bader's analysis of the density", "program": "our DFT code", "known_error": "In our tests on over 100 crystals, our DFT code's and VASP's mean charges of an element differed by 0.01 e in the median, and by about 0.3 e at most, in perchlorates, where our DFT code's match a calculation with all the electrons."}, "notes": ["Sites are numbered by element in the order of the structure's list, and are given only where an element's atoms differ by 0.05 e or more.", "A Bader charge is not an oxidation state: in a salt it's usually smaller, and in an alloy it also counts how the atoms share the space.", "Our own script averages the atoms' charges, and gives any maximum of the density on a bond between two like atoms of a non-metal or metalloid to those atoms."], "caution": "The crystal's structure or ground state is in some doubt; see the notes after the results.", "values": {"mean_charges_e": {"C": 0.06, "H": 0.08, "N": -1.28}, "charges_of_unlike_sites_e": {"C1": -0.01, "C2": -0.04, "C3": -0.05, "C4": -0.05, "C5": -0.05, "C6": 0.01, "C7": -0.04, "C8": 0.43, "C9": -0.08, "C10": -0.07, "C11": 0.48, "C12": -0.09, "C13": -0.05, "C14": -0.02, "C15": 0.43, "C16": -0.07, "C17": 0.03, "C18": 0.03, "C19": 0.48, "C20": -0.01, "H1": 0.09, "H2": 0.05, "H3": 0.07, "H4": 0.03, "H5": 0.06, "H6": 0.09, "H7": 0.04, "H8": 0.06, "H9": 0.04, "H10": 0.04, "H11": 0.06, "H12": 0.06, "H13": 0.5, "H14": 0.01, "H15": 0.02, "H16": 0.04, "H17": 0.03, "N1": -1.33, "N2": -1.24}, "mean_basin_volumes_Å3": {"C": 10.5, "H": 6.3, "N": 14.2}}, "structure": {"cell": {"a": 8.336, "b": 8.399, "c": 10.329, "alpha": 74.49, "beta": 89.42, "gamma": 88.03}, "sites": [["C", "2i", -0.0021, 0.4373, 0.2643], ["C", "2i", 0.0101, 0.6327, 0.597], ["C", "2i", 0.1025, 0.7665, 0.1181], ["C", "2i", 0.1464, 0.5179, 0.8059], ["C", "2i", 0.1568, 0.6647, 0.532], ["C", "2i", 0.1532, 0.4576, 0.191], ["C", "2i", 0.177, 0.8951, 0.0317], ["C", "2i", 0.1912, 0.6181, 0.1191], ["C", "2i", 0.1954, 0.0232, 0.6587], ["C", "2i", 0.2079, 0.1513, 0.2747], ["C", "2i", 0.2483, 0.3145, 0.1945], ["C", "2i", 0.2652, 0.136, 0.7059], ["C", "2i", 0.2929, 0.5508, 0.7406], ["C", "2i", 0.301, 0.6288, 0.6034], ["C", "2i", 0.3143, 0.8305, 0.9772], ["C", "2i", 0.3299, 0.0479, 0.2587], ["C", "2i", 0.3777, 0.1015, 0.8239], ["C", "2i", 0.4208, 0.9206, 0.8824], ["C", "2i", 0.4413, 0.1468, 0.1649], ["C", "2i", 0.4587, 0.6806, 0.5373], ["H", "2i", -0.0024, 0.7736, 0.1786], ["H", "2i", 0.1005, 0.3382, 0.46], ["H", "2i", 0.1004, 0.1199, 0.3332], ["H", "2i", 0.116, 0.0598, 0.5726], ["H", "2i", 0.1437, 0.4603, 0.9132], ["H", "2i", 0.1414, 0.0238, 0.0105], ["H", "2i", 0.1587, 0.7198, 0.424], ["H", "2i", 0.215, 0.8916, 0.7031], ["H", "2i", 0.242, 0.2669, 0.6584], ["H", "2i", 0.3249, 0.1551, 0.9009], ["H", "2i", 0.3403, 0.9169, 0.3044], ["H", "2i", 0.4035, 0.5205, 0.7977], ["H", "2i", 0.4027, 0.583, 0.013], ["H", "2i", 0.4645, 0.6658, 0.4355], ["H", "2i", 0.4407, 0.3898, 0.4054], ["H", "2i", 0.4772, 0.8112, 0.5302], ["H", "2i", 0.486, 0.1719, 0.7936], ["N", "2i", 0.3203, 0.663, 0.0354], ["N", "2i", 0.3893, 0.3091, 0.1271]], "relaxed_in": "r²SCAN+rVV10", "starting_structure": "a measured one from the Crystallography Open Database"}, "ground_state": {"method": "r²SCAN+rVV10", "program": "our DFT code", "energy_above_hull_meV_per_atom": 186, "magnetic_order": "none"}, "notes_on_the_results": {"notes": ["The remaining notes are on the crystal's structure and ground state.", "In our tests on crystals of molecules, so narrow a gap in r²SCAN+rVV10 was typically 25 to 40% narrower than HSE06's, which may itself be too narrow."]}, "run_times": {"this_property": ["Our DFT code, r²SCAN+rVV10 single point with Bader charges (78 atoms, 72 k-points): 48 s on 16 vCPUs (AMD EPYC)."]}}